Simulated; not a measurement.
{"formula": "ScAm2NbO7", "space_group": "Imma", "property": "effective masses", "method": {"name": "r²SCAN without spin–orbit coupling or phonons, as the bare bands' conductivity masses, averaged over each edge's carriers at 300 K", "program": "The DFT code and BoltzTraP2 26.3.1", "known_error": "We have no test on magnets or on bands as narrow as its electrons', whose masses depend strongly on the functional, and whose real carriers often hop as small polarons."}, "notes": ["A carrier's mass is the harmonic mean over directions.", "The distance to the next band is the least at one k-point, among the states within 0.1 eV of the edge.", "A density-of-states mass is that of one band with both spins which would hold as many carriers.", "The moments are held in their order, which a real crystal may have lost at 300 K. Another order, even of nearly the same energy, can halve or double a heavy mass.", "In reality an actinide's 5f bands are much changed by spin–orbit coupling and by correlation, which are left out, so the figures for any edge that is made of them are only a rough guide.", "Coordinates of k are in the reciprocal axes of the conventional cell.", "The remaining notes are on the crystal's structure and ground state.", "Nearly all the compounds of Am from which the hull is built are copies of like elements' compounds, so a missing competing phase is likelier than usual.", "A partly filled 5f shell has several states in r²SCAN, and a calculation can end in one that is up to 0.1 eV per atom above the lowest, with another gap and another ranking of the magnetic orders. In our tests against measurement, r²SCAN bound trivalent americium too weakly, by about 0.8 eV for each Am atom, and tetravalent by 0.4. So it can make americium divalent where it really isn't.", "The ground state's moments on americium are the spins alone, without the orbital moments that spin–orbit coupling brings. In trivalent americium, the usual kind, the orbital moment cancels the spin, so americium may really have no moment.", "r²SCAN puts the filled 5f levels of americium too high and the empty ones too low, so the real gap may be much wider than r²SCAN's, as it was by 1.5 to 2 eV in our tests of three dioxides.", "The ground state's two gaps alone don't show whether spin–orbit coupling has inverted the bands.", "r²SCAN can choose the wrong magnetic order, or give one to a crystal that really has none."], "caution": "Some of these results are doubtful; see the notes after them.", "structure": {"cell": {"a": 7.359, "b": 7.514, "c": 10.501}, "sites": [["Sc", "4c", 0.25, 0.25, 0.25], ["Am", "4a", 0, 0, 0], ["Am", "4d", 0.25, 0.25, 0.75], ["Nb", "4b", 0, 0, 0.5], ["O", "4e", 0, 0.25, 0.1523], ["O", "4e", 0, 0.25, 0.5669], ["O", "4e", 0, 0.25, 0.8715], ["O", "16j", 0.1982, 0.0352, 0.3755]], "relaxed_in": "r²SCAN", "starting_structure": "a guess, made by putting other elements into another crystal's structure, with its cell estimated from like compounds, by learned potentials and a fit to DFT's volumes"}, "values": {"electron_mass_mₑ": 13, "electron_masses_by_direction_mₑ": {"along b": 7.6, "along a": 15, "along c": 42}, "electron_density_of_states_mass_mₑ": 7.9, "effective_density_of_conduction_states_at_300_K_per_cm3": 5.6e+20, "conduction_bottom_at": "zone-boundary point k = (0.5, 0, 0.5)", "distance_to_the_next_conduction_band_of_its_spin_eV": 0.0, "distance_to_the_conduction_bottom_of_the_other_spin_eV": 0.9, "hole_mass_mₑ": 2.0, "hole_masses_by_direction_mₑ": {"along b": 1.2, "along c": 2.8, "along a": 3.6}, "hole_density_of_states_mass_mₑ": 1.3, "effective_density_of_valence_states_at_300_K_per_cm3": 3.6e+19, "valence_top_at": "Γ", "distance_to_the_next_valence_band_of_its_spin_eV": 0.11, "distance_to_the_valence_top_of_the_other_spin_eV": 2.17}, "ground_state": {"method": "r²SCAN", "program": "dft", "energy_above_hull_meV_per_atom": 3, "magnetic_order": "ferromagnetic"}, "notes_on_the_results": {"notes": ["The gap of these bands, 0.30 eV, is well under HSE06's, 2.51, so their edges may be other states than the real ones, or have other shapes."]}, "run_times": {"this_property": ["r²SCAN single point with band energies, 5 runs (22 atoms, 128 k-points, spin-polarised): from 59 s (bands at 38 k-points) to 3.4 min (bands at 320 k-points) on 16 vCPUs (Intel Xeon), summing to 10 min.", "BoltzTraP2, band interpolation and Boltzmann transport (22 atoms, 8 bands, 313 irreducible k-points): 7 s on 4 vCPUs (Intel Xeon).", "Together these used 2.8 vCPU-hours."]}}